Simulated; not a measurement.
{"formula": "InP", "space_group": "F-43m", "property": "sound speeds, the Debye temperature, and rough estimates of the thermal conductivity", "method": {"name": "Christoffel's equation for sound, starting from the crystal as relaxed in revPBE+D3", "program": "dft", "run_in": "revPBE+D3", "by_quantity": ["Debye temperature, longitudinal speed of sound, transverse speed of sound: revPBE+D3, from the elastic constants"], "in_general": "The elastic constants, from strained cells in the ground state's own method, give the speeds and the Debye temperature. Cahill's model gives the conductivity of a glass, and Slack's formula a rough one for the crystal, with no scattering calculated and the anharmonicity guessed from Poisson's ratio. In our test on 51 measured crystals, with r²SCAN's elastic constants, Slack's was typically off by a factor of 2.6, either way. The ground state's own program gives the stresses. Our own scripts fit the elastic constants to them, and apply the published formulas."}, "structure": {"cell": {"a": 5.871}, "sites": [["In", "4a", 0, 0, 0], ["P", "4c", 0.25, 0.25, 0.25]], "relaxed_in": "revPBE+D3", "starting_structure": "a measured one from the Crystallography Open Database"}, "values": {"longitudinal_sound_speed_of_a_polycrystal_in_km/s": 4.73, "shear_sound_speed_of_a_polycrystal_in_km/s": 2.52, "Debye_mean_of_the_sound_speeds_in_km/s": 2.79, "highest_sound_speed_in_any_direction_in_km/s": 5.05, "lowest_sound_speed_in_any_direction_in_km/s": 2.0, "acoustic_impedance_of_a_polycrystal_in_MRayl": 22.6, "Debye_temperature_from_the_elastic_constants_in_K": 283, "least_lattice_thermal_conductivity_at_300_K_by_Cahill's_model_in_W/(m_K)": 0.59, "lattice_thermal_conductivity_at_300_K_by_Slack's_formula_in_W/(m_K)": 10.0}, "notes_on_the_results": {"notes": ["Sound, from the elastic constants by the DFT code's revPBE+D3: in a polycrystal 4.73 km/s lengthwise and 2.52 in shear, from a bulk modulus of 66.2 GPa, a shear modulus of 30.5 GPa and a density of 4.78 g/cm³. Its acoustic impedance is 22.6 MRayl.", "The three waves' speeds in km/s are 4.38, 2.95 and 2.95 along a. Over all directions they range from 2.00 to 5.05.", "Debye temperature: 283 K, from a mean speed of 2.79 km/s, which is over the single crystal's directions and weights the slowest waves most.", "Cahill's model gives 0.59 W/(m K) at 300 K for the conductivity that its lattice would have as a glass, which is roughly the least that it could have.", "Slack's formula gives 10 W/(m K) at 300 K, for 2 atoms in the primitive cell and a Grüneisen parameter of 1.78, which is only guessed from Poisson's ratio, 0.30. No scattering of phonons was calculated."]}, "run_times": {"this_calculation": ["revPBE+D3 relaxation in a fixed cell for the elastic constants, 2 runs (2 atoms, 1,024 k-points, 3 steps): 7 s each on 4 vCPUs (Intel Xeon)."]}}